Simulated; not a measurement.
{"formula": "Ba6Si5N2", "space_group": "Pmmn", "property": "relaxed structure and formation energy", "method": {"name": "r²SCAN", "program": "dft", "known_error": "On alloys and other crystals with few anions or none in our tests, it missed measured formation enthalpies by 0.05 eV per atom and volumes by 1.5% on average. Its competing phases and elements may have used any of our builds. Put on one zero, their energies agreed within 0.13 meV per atom in nine of ten, but about one magnetic run in fifty ended in another state."}, "notes": ["A learned potential took the relaxation's first steps, and DFT finished it. No distortion of lower symmetry was looked for, except any that an order of spins or orbitals brings, so the crystal may be unstable against one.", "The hull is built from a list of measured and predicted phases of these elements, in the same method. Most of those were relaxed by a learned potential and then loosely by DFT, which in a few left the potential's cell as it was.", "The states at the Fermi level are averaged over about 0.1 eV.", "A label such as Ba1 counts that element's sites, in the structure's order.", "The formation energy is relative to bcc Ba, diamond Si and N₂ molecules.", "Our list of phases has no other structure of this formula, so none was compared."], "structure": {"origin_choice": 2, "cell": {"a": 4.097, "b": 18.849, "c": 9.63}, "sites": [["Ba", "2a", 0.25, 0.25, 0.2475], ["Ba", "2b", 0.25, 0.75, 0.3554], ["Ba", "4e", 0.25, 0.0664, 0.6125], ["Ba", "4e", 0.25, 0.6105, 0.0328], ["Si", "2a", 0.25, 0.25, 0.8944], ["Si", "4e", 0.25, 0.0603, 0.2463], ["Si", "4e", 0.25, 0.6151, 0.6571], ["N", "4e", 0.25, 0.1734, 0.7936]], "relaxed_in": "r²SCAN", "before_relaxation": {"source": "a guess, made by putting other elements into another crystal's structure, and relaxing or resizing it with learned potentials", "space_group": "Pmmn", "origin_choice": 2, "cell": {"a": 4.108, "b": 18.696, "c": 9.585}, "sites": [["Ba", "2a", 0.25, 0.25, 0.2491], ["Ba", "2b", 0.25, 0.75, 0.3534], ["Ba", "4e", 0.25, 0.0657, 0.6122], ["Ba", "4e", 0.25, 0.6098, 0.027], ["Si", "2a", 0.25, 0.25, 0.8965], ["Si", "4e", 0.25, 0.0604, 0.2495], ["Si", "4e", 0.25, 0.6151, 0.6561], ["N", "4e", 0.25, 0.173, 0.7961]]}}, "values": {"formation_energy_eV_per_atom": -0.689, "energy_above_hull_meV_per_atom": 83, "cohesive_energy_eV_per_atom": 4.16, "band_gap_eV": 0.0, "states_at_fermi_level_per_eV_per_atom": 0.21, "unenhanced_sommerfeld_coefficient_mJ_per_K2_per_mol_of_atoms": 0.49, "density_g_per_cm3": 4.43, "volume_Å3_per_atom": 28.6, "magnetic_order": "none", "dimensions_of_bonding": 3, "is_polar": false, "nearest_neighbours_Å": {"Si–N": 1.74, "Si–Si": 2.48, "Ba–N": 2.67, "Ba–Si": 3.16}, "neighbours": {"Ba1": "7 Si (4 at 3.39, 1 at 3.40 and 2 at 3.58 Å) and 8 Ba (2 at 4.10, 4 at 4.29 and 2 at 4.34 Å)", "Ba2": "4 N at 2.89 Å, 4 Si (2 at 3.16 and 2 at 3.86 Å) and 10 Ba at 4.03 to 4.34 Å", "Ba3": "1 N at 2.67 Å and 6 Si (4 at 3.43, 1 at 3.45 and 1 at 3.53 Å)", "Ba4": "2 N at 2.90 Å (90° apart) and 6 Si at 3.41 to 3.82 Å", "Si1": "2 N at 1.74 Å (112° apart) and 7 Ba (2 at 3.16, 1 at 3.40 and 4 at 3.41 Å)", "Si2 and Si3": "2 Si at 2.48 Å (112° apart) and 7 Ba at 3.39 to 3.86 Å", "N": "1 Si at 1.74 Å and 5 Ba (1 at 2.67, 2 at 2.89 and 2 at 2.90 Å) [NSiBa₅ octahedron, angles 82 to 94°]"}, "shortest_distances_of_other_pairs_Å": {"Ba–Ba": 3.89}, "lowest_mixture_of_other_formulas": [{"formula": "Ba3Si2", "space_group": "P4_32_12", "share_of_atoms": 0.385, "formation_energy_eV_per_atom": -0.484, "structure_is_by_analogy": true}, {"formula": "BaSi", "space_group": "Cmcm", "share_of_atoms": 0.308, "formation_energy_eV_per_atom": -0.531, "structure_is_from": "the Materials Project"}, {"formula": "BaSiN2", "space_group": "Cmce", "share_of_atoms": 0.308, "formation_energy_eV_per_atom": -1.372, "structure_is_from": "the Materials Project"}], "energy_above_that_mixture_meV_per_atom": 83}, "notes_on_the_results": {"notes": ["Through its 4 N, Ba2 shares edges with 4 Ba, and corners with 8 Ba (Ba–N–Ba 93 to 173°). Through its 1 N, Ba3 shares corners with 4 Ba (Ba–N–Ba 93 to 94°). Through its 2 N, Ba4 shares an edge with 1 Ba, and corners with 6 Ba (Ba–N–Ba 90 to 173°). That count leaves out Si.", "The relaxed crystal is itself among the listed phases, one built by analogy with a form of Ba₆Ge₅N₂.", "No moments survive from a start with parallel spins."]}, "run_times": {"relaxation_and_ground_state": ["The learned potential PET-MAD, first guess at the structure, which DFT may not use (26 atoms): 14 s on 4 vCPUs (AMD EPYC).", "r²SCAN single point, 2 runs (26 atoms): 29 s (42 k-points, light settings) and 47 s (12 k-points, spin-polarised) on 4 vCPUs (Intel Xeon).", "r²SCAN single point, 2 runs (26 atoms): 11 s (42 k-points, spin-polarised, light settings) and 17 s (128 k-points) on 16 vCPUs (AMD EPYC).", "r²SCAN relaxation (26 atoms, 48 k-points, 8 steps): 22 s on 16 vCPUs (AMD EPYC).", "r²SCAN single point with band energies (26 atoms, 64 k-points, bands at 84 k-points): 37 s on 16 vCPUs (AMD EPYC).", "Together these used 29 vCPU-minutes."]}}